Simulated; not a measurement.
{"formula": "Na2CdGe2S6", "space_group": "Cc", "property": "the gap in a hybrid made for molecules, with unscreened exchange at long range", "method": {"name": "a long-range corrected hybrid, starting from the crystal as relaxed in r²SCAN", "program": "dft", "settings": {"hybrid": "LC-wPBE"}, "run_in": "LC-ωPBE", "as_run": ["The DFT code calculated the crystal as relaxed in r²SCAN, with no atom moved, in LC-ωPBE, which has no exact exchange at short range and 100% at long range, on PBE."], "in_general": "CAM-B3LYP (Yanai et al., 2004) and LC-ωPBE (Vydrov and Scuseria, 2006) lack a crystal's screening. Spin–orbit coupling and zero-point motion are left out. Allowing for those, in our tests CAM-B3LYP's gaps were 1 to 3 eV too wide in semiconductors and main-group oxides, and LC-ωPBE's 4 to 5, reaching 5 and 7 with partly filled d shells. CAM-B3LYP was within about 1 eV in alkali halides and alkaline-earth fluorides. The DFT code gives the levels and the moments. Our own scripts find the band edges, taking levels between the k-mesh's points from a like hybrid of shorter range."}, "notes": ["The DFT code calculated the crystal as relaxed in r²SCAN, with no atom moved, in LC-ωPBE, which has no exact exchange at short range and 100% at long range, on PBE."], "structure": {"cell": {"a": 7.338, "b": 12.692, "c": 11.657, "beta": 98.74}, "sites": [["Na", "4a", 0, 0.0091, 0], ["Na", "4a", 0.109, 0.3001, 0.6366], ["Cd", "4a", 0.1693, 0.2503, 0.2895], ["Ge", "4a", 0.0419, 0.6385, 0.512], ["Ge", "4a", 0.3565, 0.0234, 0.7637], ["S", "4a", 0.0962, 0.0553, 0.2746], ["S", "4a", 0.1125, 0.4327, 0.8468], ["S", "4a", 0.304, 0.3417, 0.1265], ["S", "4a", 0.3497, 0.1864, 0.8159], ["S", "4a", 0.3707, 0.2804, 0.485], ["S", "4a", 0.3908, -0.0012, 0.575]], "relaxed_in": "r²SCAN", "starting_structure": "a measured one from the Crystallography Open Database"}, "values": {"band_gap_by_LC-ωPBE_in_eV": 8.48}, "notes_on_the_results": {"notes": ["Band gap (LC-ωPBE): 8.48 eV, direct, at Γ. r²SCAN's own gap is 2.80 eV, and direct."]}, "run_times": {"this_calculation": ["LC-ωPBE single point (22 atoms, 18 k-points): 2.9 min on 16 vCPUs (AMD EPYC).", "The DFT code, double-range-separated hybrid single point with band energies (22 atoms, 18 k-points, bands at 5 k-points): 5.9 min on 16 vCPUs (AMD EPYC).", "Together these used 2.3 vCPU-hours."]}}